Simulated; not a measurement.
{"formula": "Sr3Ga3Ge2TaO14", "space_group": "P321", "property": "spin–orbit splittings at the band edges", "method": {"name": "r²SCAN with spin–orbit coupling", "program": "dft", "known_error": "In our tests on 11 semiconductors with no atom heavier than tellurium, r²SCAN's split-off energies were typically 5% under the measured ones (in Carrier and Wei, arXiv:cond-mat/0403409), while its gaps are usually too narrow, and its spin splittings have had only one test against measurement (Sakano et al., arXiv:1205.3005)."}, "notes": ["The bands, and so the gap, were made self-consistent with spin–orbit coupling, with no atom moved.", "Coordinates of k are in the reciprocal axes of the conventional cell.", "The remaining notes are on the crystal's structure and ground state.", "In a wide-gap oxide of Ti, V, Nb, Ta, Mo or W, the gap in r²SCAN is typically 0 to 15% below the measured edge of absorption, by our tests."], "values": {"r²SCAN_gap_without_the_coupling_eV": 4.28, "r²SCAN_gap_with_the_coupling_eV": 4.27, "valence_top_at": "near k = (0, 0, 0.38)", "conduction_bottom_at": "near k = (0.01, 0, 0)", "valence_spin_splitting_meV": 12, "conduction_spin_splitting_meV": 0, "conduction_spin_splitting_coefficient_α_eV_Å": 0.05}, "structure": {"cell": {"a": 8.396, "c": 5.117}, "sites": [["Sr", "3e", 0.4247, 0, 0], ["Ga", "3f", 0.7516, 0, 0.5], ["Ge", "2d", "1/3", "2/3", 0.4689], ["Ta", "1a", 0, 0, 0], ["O", "2d", "1/3", "2/3", 0.804], ["O", "6g", 0.0905, 0.2183, 0.7674], ["O", "6g", 0.1588, 0.695, 0.3204]], "relaxed_in": "r²SCAN", "starting_structure": "a calculated one from the Materials Cloud three-dimensional crystals database, as copied in the data set Massive Atomic Diversity"}, "ground_state": {"method": "r²SCAN", "program": "dft", "energy_above_hull_meV_per_atom": 0, "magnetic_order": "none"}, "notes_on_the_results": {"notes": ["Without the coupling, neither edge is a threefold level that lies clear of the other bands, so no split-off energy is given.", "Spins at the valence edge: the band's two branches lie 12 meV apart. The edge lies 0.153 Å⁻¹ from A, where time reversal makes them meet, and 55 meV higher than the band there. That is more than the splitting, so the edge has been moved by something else, and no Rashba coefficient describes it.", "Spins at the conduction edge: the band's two branches lie within 1 meV of each other. Near Γ they part by 2αk, with a linear coefficient α of 0.05 eV Å across [0 0 1] and next to nothing along it. The spins point towards the point or away from it, in a radial pattern. Their component along any one axis makes up at most 50% of their squared length, with each direction of k weighted by its splitting squared."]}, "run_times": {"this_property": ["r²SCAN+SOC single point with band energies (23 atoms, 36 k-points, with a search for the band edges): 6.8 min on 16 vCPUs (AMD EPYC)."]}}